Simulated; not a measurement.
{"formula": "AgAlS2", "space_group": "I-42d", "property": "an insulator's band gap by Slater's half-occupation idea, a semilocal stand-in for GW", "method": {"name": "the DFT-1/2 method, starting from the crystal as relaxed in r²SCAN", "program": "VASP 6.6.1; Quantum ESPRESSO 7.5 for the free atoms' tabulated potentials", "run_in": "PBEsol-1/2", "in_general": "Ferreira, Marques and Teles's method (2008) adds to PBEsol the change in an atom's potential on losing half an electron, cut off to give the widest gap. It is self-consistent, without spin–orbit coupling. Against Tran and Blaha's measured gaps (2017), ours average 0.3 eV too wide for 32 semiconductors (at worst 1.0), and too narrow for five wide-gap oxides (0.5), seven wide-gap halides (1.0), and copper(I) oxide and halides (0.9). Quantum ESPRESSO's atomic code gives that change in the potential, and VASP the levels. Our own scripts trim the change, add it to the PAW data, choose the shells and radii, and find the band edges.", "caveats": ["Its base functional and its rule for d shells were kept here partly because the alternatives overshot measured gaps further, and this crystal may have been among those compared."]}, "structure": {"cell": {"a": 5.732, "c": 10.34}, "sites": [["Ag", "4a", 0, 0, 0], ["Al", "4b", 0, 0, 0.5], ["S", "8d", 0.2953, 0.25, 0.125]], "relaxed_in": "r²SCAN", "starting_structure": "a measured one from the Crystallography Open Database"}, "values": {"band_gap_in_PBEsol-1/2_in_eV": 3.49, "excess_of_the_least_direct_gap_over_the_band_gap_in_PBEsol-1/2_in_eV": 0.06}, "notes_on_the_results": {"notes": ["Band gap in PBEsol-1/2, by VASP, on the structure that r²SCAN gave: 3.49 eV, indirect, from a point near k = (0.56, 0, 0) to Γ. The least direct gap is 3.55 eV, at Γ. Here k is in the reciprocal axes of the conventional cell.", "In plain PBEsol, the valence top's projection on the atoms' orbitals is 53% S p and 46% Ag d. Half an electron was taken from each of S 3p and Ag 4d.", "The radii were scanned on a coarser k-mesh, where plain PBEsol gives a gap of 1.85 eV. With S 3p's potential cut off at 1.60, 1.87 and 2.19 Å, the gap is 3.31, 3.50 and 3.32 eV, against 2.29 without it, so 1.87 Å was taken. With Ag 4d's potential cut off at 1.08, 1.26 and 1.48 Å, the gap is 3.43, 3.50 and 3.43 eV, against 2.63 without it, so 1.27 Å was taken, at the peak of a curve through those.", "With the correction, the projection is 53% S p and 46% Ag d at the valence top, and 57% S s, 23% Al s and 19% Ag s at the conduction bottom. Only 45% of the bottom projects on the atoms' orbitals, so much of it lies outside their spheres, which those shares don't show.", "Band gap in r²SCAN itself, by our DFT code in the ground state: 2.50 eV, indirect, from a point near k = (0.57, 0, 0) to Γ."]}, "run_times": {"this_calculation": ["VASP, PBEsol-1/2 ground state and band-edge search, with the coarser runs that choose the correction (8 atoms, 75 k-points): 3.1 min on 16 vCPUs (AMD EPYC)."]}}